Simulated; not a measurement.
{"formula": "Li2MgSiO4", "space_group": "P2_1/c", "property": "Seebeck coefficient against doping and temperature", "of": {"carriers": "holes"}, "method": {"name": "Boltzmann equation at a constant relaxation time, on HSE06's bands with spin–orbit coupling, as our own script fitted them to its levels and r²SCAN's", "program": "The DFT code and BoltzTraP2 26.3.1", "known_error": "In our only tests with gaps over 1 eV in r²SCAN, on three oxides and TiCoSb, whose gaps reach 2.2 eV, it fell short of all 14 measured coefficients, typically by a third. Our checks add no k-points between the lines that a note describes, so a value can occasionally be off by several times what they show, above all where many bands cross near an edge, as in a supercell."}, "notes": ["Each mass is that of one parabolic band with as many holes and the same conductivity or Seebeck coefficient.", "The values without an axis are for grains of all orientations side by side. In so low a symmetry the axes are the conductivity's principal ones, which are found anew at each doping and temperature.", "While one sign of carrier conducts, the coefficient depends on how the relaxation time changes with energy, and not on its length. The second set of values has scattering in proportion to the density of states, which in doped crystals missed measurements by more, nearly always falling short, and sometimes had the wrong sign.", "Doping only moves the Fermi level in the static crystal's bands, which is crude at 10²¹ per cm³. Phonon drag and polarons are left out, and whether the crystal can be so doped or so heated isn't calculated.", "The remaining notes are on the crystal's structure and ground state.", "The gap in r²SCAN is typically 20 to 30% too narrow, by our tests."], "caution": "Some of these results are doubtful; see the notes after them.", "values": {"net_doping_per_cm3": [1e+18, 1e+19, 1e+20, 1e+21], "seebeck_coefficient_microvolt_per_K": {"300 K": [757, 559, 361, 165], "600 K": [813, 614, 416, 217], "900 K": [848, 649, 451, 252]}, "seebeck_coefficient_with_scattering_by_density_of_states_microvolt_per_K": {"300 K": [719, 521, 324, 134], "600 K": [785, 586, 388, 190], "900 K": [825, 627, 428, 231]}, "seebeck_coefficient_by_axis_microvolt_per_K": {"best conducting": {"300 K": [762, 563, 365, 167], "600 K": [805, 606, 408, 207], "900 K": [831, 633, 434, 234]}, "second": {"300 K": [732, 533, 335, 140], "600 K": [790, 592, 394, 195], "900 K": [835, 636, 438, 241]}, "third": {"300 K": [859, 661, 463, 272], "600 K": [921, 723, 524, 324], "900 K": [934, 735, 537, 336]}}, "conductivity_over_relaxation_time_1e18_per_ohm_m_s": {"300 K": [0.0053, 0.053, 0.53, 4.8], "600 K": [0.0034, 0.034, 0.34, 3.1], "900 K": [0.0024, 0.024, 0.24, 2.2]}, "conductivity_over_relaxation_time_by_axis_1e18_per_ohm_m_s": {"best conducting": {"300 K": [0.011, 0.11, 1.1, 10], "600 K": [0.007, 0.07, 0.69, 6.4], "900 K": [0.0046, 0.046, 0.46, 4.3]}, "second": {"300 K": [0.0043, 0.043, 0.42, 3.5], "600 K": [0.0023, 0.023, 0.22, 2.0], "900 K": [0.0015, 0.015, 0.14, 1.3]}, "third": {"300 K": [0.00063, 0.0063, 0.064, 0.72], "600 K": [0.00099, 0.0099, 0.1, 1.0], "900 K": [0.0011, 0.011, 0.11, 1.1]}}, "fermi_level_below_the_valence_band_top_eV": {"300 K": [-0.17, -0.11, -0.05, 0.02], "600 K": [-0.4, -0.28, -0.16, -0.03], "900 K": [-0.64, -0.47, -0.29, -0.1]}, "conductivity_mass_in_electron_masses": {"300 K": [5.3, 5.3, 5.4, 5.8], "600 K": [8.3, 8.3, 8.3, 9.0], "900 K": [12, 12, 12, 13]}, "seebeck_mass_in_electron_masses": {"300 K": [7.7, 7.7, 7.7, 7.0], "600 K": [5.9, 5.9, 5.9, 5.6], "900 K": [5.2, 5.2, 5.2, 5.0]}, "highest_power_factor_over_relaxation_time_1e10_W_per_m_K2_s": {"300 K": 13, "600 K": 15, "900 K": 14}, "doping_at_that_power_factor_per_cm3": {"300 K": 8e+20, "600 K": 1e+21, "900 K": 1e+21}, "seebeck_coefficient_at_that_power_factor_microvolt_per_K": {"300 K": 184, "600 K": 217, "900 K": 252}, "gap_of_these_bands_eV": 6.67}, "structure": {"cell": {"a": 4.982, "b": 10.675, "c": 7.974, "beta": 128.15}, "sites": [["Li", "4e", 0.0343, 0.0742, 0.2373], ["Li", "4e", 0.1884, 0.1621, 0.9969], ["Mg", "4e", 0.3089, 0.6652, 0.0005], ["Si", "4e", 0.4357, 0.0866, 0.749], ["O", "4e", 0.1054, 0.0902, 0.7473], ["O", "4e", 0.2455, 0.6605, 0.5391], ["O", "4e", 0.329, 0.1593, 0.5336], ["O", "4e", 0.4566, 0.0579, 0.2489]], "relaxed_in": "r²SCAN", "starting_structure": "a measured one from the Crystallography Open Database"}, "ground_state": {"method": "r²SCAN", "program": "dft", "energy_above_hull_meV_per_atom": 0, "magnetic_order": "none"}, "notes_on_the_results": {"notes": ["The holes are so heavy that they may hop rather than move in bands, which the calculation assumes.", "The bands are r²SCAN's, corrected by a fit to HSE06's own levels at 37 k-points. Near the edges the fit misses a point that is left out of it by about 1 meV, on average.", "The bands have a gap of 6.67 eV, against a gap of 5.58 eV in r²SCAN with spin–orbit coupling.", "Within 0.3 eV of their top, the valence bands have maxima at Γ (one valley), at the zone-boundary point k = (0.5, 0.5, 0) (one valley, 0.04 eV lower), at the zone-boundary point k = (0.5, 0, 0) (one valley, 0.09 eV lower), at the zone-boundary point k = (0.5, 0.5, 0) (one valley, 0.15 eV lower) and further off at other points. Here k is in the reciprocal axes of the conventional cell. Valleys with a barrier of under 15 meV between them count as one. Where two bands cross, the interpolation can make the crossing look like a valley.", "The sums count the calculated bands' states within 1.2 eV of the band edges, with BoltzTraP2's limit on the Fermi function's argument (fd._FD_XMAX) set to 60. For the second set, our script finds the mean squared velocity at each energy in bins of 0.005 meV, on up to eight randomly shifted k-meshes.", "BoltzTraP2 interpolated the bands from 417 k-points that symmetry leaves distinct, and misses further points near the edges by about 1 meV. The crystal's lattice planes lie up to 10.7 Å apart, so each k-point near a band edge was put on a line of 12 across the zone, at right angles to those planes. As a check, the sums were repeated with lines of half as many, and with a Fourier series that is smoother from one line to the next, each time with other random shifts. That changes the given tables of Seebeck coefficients and conductivities by 5% or less, with a coefficient's size taken as at least 86 μV/K and at most 500.", "The highest power factor is sought among the dopings of 10¹⁷ to 10²¹ per cm³ that give the coefficient the carriers' own sign, and leave the Fermi level within 0.5 eV of the gap. At 600 and 900 K it is still rising at one of those limits."]}, "run_times": {"this_property": ["r²SCAN+SOC single point with band energies, 6 runs (32 atoms, 36 k-points): from 15 s (bands at 7 k-points) to 78 s (bands at 42 k-points) on 16 vCPUs, summing to 3.8 min.", "Gaussian-process model of a hybrid's correction to the bands, 3 runs: 1 to 2 s each on 4 vCPUs (AMD EPYC), summing to 5 s.", "HSE06+SOC single point with band energies, 3 runs (32 atoms, 12 k-points, light settings): from 1.7 min (bands at 9 k-points) to 2.2 min (bands at 12 k-points) on 32 vCPUs (Intel Xeon), summing to 5.8 min.", "r²SCAN+SOC single point with band energies, 3 runs (32 atoms, 36 k-points): from 2.5 min (bands at 84 k-points) to 2.9 min (bands at 85 k-points) on 16 vCPUs (Intel Xeon), summing to 8.2 min.", "BoltzTraP2, band interpolation and Boltzmann transport, 3 runs (32 atoms, 20 bands): from 17 s to 30 s (both of those: 417 irreducible k-points) on 4 vCPUs (AMD EPYC), summing to 67 s.", "BoltzTraP2, band interpolation and search for valleys (32 atoms, 20 bands, 169 irreducible k-points): 4 s on 4 vCPUs (AMD EPYC).", "Together these used 6.3 vCPU-hours."]}}